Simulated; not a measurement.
{"formula": "W2OsB2", "space_group": "Pnnm", "property": "orbital make-up of the electronic states", "method": {"name": "r²SCAN, with Löwdin's projections of the states", "program": "our DFT code", "known_error": "In our tests on 61 crystals, our DFT code and VASP agreed within 0.05 eV on a centre and 1 point on a share nine times in ten, but another choice of orbitals often changes a share by 10 to 60% of itself, and typically moves a centre by 0.1 eV, or by 0.3 for an early metal's d and 0.7 for a metal's p."}, "notes": ["Our DFT code projects the states on free atoms' orbitals, made orthogonal by Löwdin's method, and our own script averages over energy, so counts and shares are approximate.", "A shell's centre is the mean energy of the middle 80% of its filled states, over all its element's atoms, and its marks are the means around their 10% and 90% points. Its count includes its share of the bonds, so a formally empty shell has one too.", "Energies are from the Fermi level, and states are counted down to −12 eV, or −17 for W 5d and B 2p. A shell may have gaps between its marks, so its centre is a mean and needn't be a level. Weight in a distant band can pull a mark far out, and the centre too.", "Densities of states are of both spins, and are converged to about 5%, except beside narrow peaks and in dips. Those at the Fermi level are averaged over about 0.1 eV, so beside a steep edge they take in its tail.", "The rest of the states lies in shells that aren't named, such as most elements' outer s, or in no orbital, as between the atoms. Most metals' empty p shells aren't projected on, so their neighbours' counts and shares take in part of that weight.", "These states are calculated without spin–orbit coupling, which would split Os 5d and W 5d."], "caution": "The crystal's structure or ground state is in some doubt; see the notes after the results.", "values": {"filled_shells": {"W 5d": {"electrons_per_atom": 4.9, "centre_eV": -4.18, "lower_mark_eV": -8.4, "upper_mark_eV": -0.9}, "Os 5d": {"electrons_per_atom": 6.9, "centre_eV": -4.1, "lower_mark_eV": -7.0, "upper_mark_eV": -1.1}, "B 2p": {"electrons_per_atom": 2.6, "centre_eV": -6.03, "lower_mark_eV": -9.9, "upper_mark_eV": -2.8}}, "states_at_the_fermi_level_per_eV_per_atom": 0.48, "mean_states_per_eV_per_atom_in_ranges_from_the_fermi_level": {"−1.5 to 0 eV": 0.37, "−0.3 to 0 eV": 0.47, "0 to 0.3 eV": 0.43, "0 to 1.5 eV": 0.52}, "shares_at_the_fermi_level_percent": {"W 5d": 56, "Os 5d": 31, "B 2p": 8, "the rest": 4}, "states_at_the_fermi_level_per_eV_per_atom_of_its_element": {"W 5d": 0.67, "Os 5d": 0.74, "B 2p": 0.095}}, "structure": {"cell": {"a": 7.547, "b": 9.638, "c": 3.068}, "sites": [["W", "4g", 0.0736, 0.1397, 0], ["W", "4g", 0.308, 0.8685, 0], ["Os", "4g", 0.1185, 0.6065, 0], ["B", "4g", 0.3767, 0.2674, 0], ["B", "4g", 0.3848, 0.4605, 0]], "relaxed_in": "r²SCAN", "starting_structure": "a calculated one from the Materials Project"}, "ground_state": {"method": "r²SCAN", "program": "our DFT code", "energy_above_hull_meV_per_atom": 35, "magnetic_order": "none"}, "notes_on_the_results": {"notes": ["Within 1.5 eV of the Fermi level the density of states, per eV and atom and averaged over about 0.1 eV, is highest (0.64) at +1.00 eV. Within 1.5 eV of the Fermi level it is lowest (0.26) at the lower end of that range.", "The remaining notes are on the crystal's structure and ground state.", "Learned potentials relaxed some other structures of this formula and put them higher, and DFT didn't calculate them, so one may still be lower."]}, "run_times": {"this_property": ["Our DFT code, r²SCAN single point with density of states (20 atoms, 240 k-points, 1,323-point k-mesh for the density of states): 42 s on 16 vCPUs (AMD EPYC)."]}}